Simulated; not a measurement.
{"material": "amorphous In₄₁Sn₃₆Ga₂₃ oxide", "nominal_atomic_percent": {"Ga": 8.58, "In": 15.3, "O": 62.69, "Sn": 13.43}, "how_its_cells_were_made": "The learned potential PET-MAD-S 1.6 cooled 6 melts of about 100 atoms (starting temperature 3600 to 4000 K) at 80 to 250 K/ps, with its pressure corrected to DFT's, to 45% of their starting temperature, and then to 300 K in a few ps. VASP, in r²SCAN+rVV10 without spin, then relaxed each glass's atoms and volume at 0 K. Springs kept the hot anions from pairing. So fast a quench leaves more disorder than a real glass has, and the composition may really crystallise or unmix.", "cells": 6, "density": {"method": "The volume that VASP's r²SCAN+rVV10 gave after the learned potential's quench.", "known_error": "It was 4% from the measured density (root mean square) in 45 oxide glasses and dense films.", "g_per_cm3": 6.43}, "thermal_conductivity": {"method": "Calculated by the harmonic theory of Allen and Feldman, in r²SCAN+rVV10 without spin, by our plane-wave PAW DFT code. That relaxed each cell's atoms again at its volume, to 0.003 eV/Å, and found its force constants by perturbation theory, at 500 eV and Γ. They were interpolated to 4×4×4 wavevectors, with the long-ranged forces of the Born charges. A mode's diffusivity sums its couplings to the others by the heat flux, and we gave that sum's delta function a Gaussian's standard deviation of 1 to 1.1 meV, which is four spacings of the lower half of the modes. The modes have Bose–Einstein statistics, and the structure is frozen at every temperature. Anharmonicity, the long free paths of sound waves, any electrons' heat and a film's interfaces are left out.", "known_error": "It usually reads low, and it failed its check on films. For about 55 bulk oxide glasses at room temperature, it gave a median 0.8 of the measured value, and 0.65 to 1.1 for eight in ten. About a quarter of those were measured as diffusivities, which we multiplied by our own heat capacities. For 19 oxide and nitride films the median was 0.8 too, but that range was 0.5 to 1.6, and it predicted the changes between one laboratory's films no better than assuming none. In–Zn and In–Ga–Zn oxides read 0.45 to 0.75, and no oxide of Hf or Zr could be checked. Other temperatures are nearly unchecked, and the cold values can be much lower still, as Si₃N₄'s was at 100 K.", "numerical_tests": "In tests on three to fourteen oxide cells each, other k-points, a higher cutoff or HSE06 moved the value at 300 K by under 2%. Twice the atoms moved Al₂O₃'s by 2%, and SiO₂'s by −1 ± 8%. VASP's force constants, with our own sum, agreed within 3% in two cells.", "at_300_k_w_per_m_k": 0.783, "its_standard_error_over_the_cells": 0.02, "by_cell_at_300_k_w_per_m_k": {"1": 0.856, "2": 0.741, "3": 0.786, "4": 0.798, "5": 0.792, "6": 0.727}, "thermal_diffusivity_at_300_k_mm2_per_s": 0.315, "by_temperature_w_per_m_k": {"100 K": 0.428, "150 K": 0.569, "200 K": 0.667, "250 K": 0.736, "300 K": 0.783, "400 K": 0.842, "500 K": 0.874, "600 K": 0.893}}, "minimum_thermal_conductivity": {"method": "Cahill and Pohl's formula, for comparison, with the speeds of sound from Voigt's averages of VASP's r²SCAN+rVV10 elastic constants. For those a learned potential proposed how the ions follow a strain.", "known_error": "For about 75 oxides and nitrides, the value at 300 K was a median 1.0 times the measured one, and 0.7 to 1.6 for eight in ten. Such cells' Young's moduli average about a fifth under the measured ones, so the speeds are probably a tenth low.", "longitudinal_and_transverse_speeds_km_per_s": [5.1, 2.66], "at_300_k_w_per_m_k": 0.95, "at_high_temperature_w_per_m_k": 1.1}, "thermodynamics": {"method": "Our harmonic sums over the same r²SCAN+rVV10 modes of our DFT code, at constant volume.", "known_error": "They weren't checked against measurements. They leave out anharmonicity, expansion, the glass transition and the configurational entropy.", "heat_capacity_j_per_g_k": {"100 K": 0.166, "150 K": 0.245, "200 K": 0.307, "250 K": 0.352, "300 K": 0.386, "400 K": 0.428, "500 K": 0.452, "600 K": 0.467}, "vibrational_entropy_at_300_k_j_per_k_and_mole_of_atoms": 20.7, "zero_point_energy_mev_per_atom": 66.0}, "vibrations": {"method": "Our sums over the same harmonic r²SCAN+rVV10 modes and Allen–Feldman diffusivities of our DFT code, with the cells pooled. A participation ratio is 1 where all atoms share a mode's energy equally.", "known_error": "They weren't checked against measurements. In four cells of various glasses, VASP's wavenumbers agreed within about 5 cm⁻¹ (root mean square). So small a cell describes the lowest band poorly, and overstates a localised mode's participation ratio.", "columns": ["per cent of the modes", "their mean diffusivity in mm²/s", "per cent of the conductivity at 300 K", "their mean participation ratio at Γ", "per cent of the infrared intensity at Γ, by the Born charges of every cell"], "by_wavenumber_per_cm": {"0 to 50": [1.7, 0.812, 5.8, 0.13, 0.2], "50 to 100": [8.1, 0.484, 16.0, 0.27, 1.2], "100 to 150": [10.9, 0.417, 18.2, 0.31, 2.3], "150 to 200": [9.7, 0.375, 14.2, 0.38, 3.9], "200 to 250": [8.9, 0.304, 10.2, 0.4, 5.5], "250 to 300": [7.9, 0.242, 6.9, 0.38, 8.6], "300 to 350": [6.5, 0.224, 5.0, 0.33, 10.5], "350 to 400": [5.8, 0.212, 3.9, 0.27, 8.6], "400 to 450": [5.8, 0.23, 4.0, 0.25, 12.0], "450 to 500": [6.3, 0.253, 4.3, 0.26, 14.5], "500 to 550": [6.1, 0.25, 3.8, 0.26, 11.0], "550 to 600": [5.8, 0.231, 3.1, 0.25, 7.4], "600 to 650": [5.3, 0.205, 2.3, 0.22, 5.9], "650 to 700": [4.8, 0.168, 1.5, 0.17, 4.2], "700 to 750": [3.8, 0.108, 0.7, 0.11, 2.9], "750 to 800": [1.8, 0.038, 0.1, 0.05, 1.3], "800 to 850": [0.6, 0.014, 0.0, 0.04, 0.4], "850 to 900": [0.1, 0.001, 0.0, 0.02, 0.0]}}, "dielectric_response": {"method": "Perturbation theory in r²SCAN+rVV10 by our DFT code, on a shifted 2×2×2 mesh, with the ions' part from the harmonic modes at Γ. One soft mode can dominate that part in a cell, so these are medians over every cell.", "known_error": "These weren't themselves checked against measurements. In 356 oxide cells both constants were a median 2% above those of a method in VASP, whose static constant erred by about 25% against measured oxides. That one was 1.6 to 1.8 times too high for five of nine films with much La or Zr, and only 0.4 to 0.6 of the four highest measured constants, those of Nb₂O₅, SrTa₂O₆, LaLuO₃ and a bismuth borate.", "electronic_dielectric_constant": 4.2, "static_dielectric_constant": 14.3, "mean_born_charges_e": {"Ga": 3.02, "In": 3.34, "O": -2.08, "Sn": 4.0}}, "notes_on_the_results": {"remarks": ["1 of the 6 melts showed Bragg peaks at first, and ended amorphous only when cooled again, faster."]}, "run_times": ["r²SCAN+rVV10 relaxation, perturbation theory with a field and Allen–Feldman sums in our DFT code, 6 runs (99 to 102 atoms): 506 to 798 s each on 16 vCPUs (AMD EPYC)."]}